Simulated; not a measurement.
{"title": "First ligand exchange, on hydroxylated wurtzite ZnO(10-10), with 3.0 terminal OH, 3.0 bridging OH and 3.0 H₂O per nm²: SiH₂(NEt₂)₂ binds at O–H and loses NEt₂ as HNEt₂", "sort": "first ligand exchange", "process": "Steps of this sort occur in a precursor's half-cycle of atomic layer deposition. These molecules and this surface are one of many combinations that were calculated for comparison, and need not be a working process.", "equation": "O–H* + SiH₂(NEt₂)₂ → O–SiH₂(NEt₂)* + HNEt₂", "notation": "A star marks what is bound to the surface. NEt₂ is diethylamido.", "surface": "hydroxylated wurtzite ZnO(10-10), with 3.0 terminal OH, 3.0 bridging OH and 3.0 H₂O per nm²", "molecules": ["SiH₂(NEt₂)₂, bis(diethylamino)silane (BDEAS)", "HNEt₂, diethylamine"], "series": [{"series": "on several surfaces: SiH₂(NEt₂)₂ binds at X–H and loses NEt₂ as HNEt₂", "what_changes": "the surface", "here": "hydroxylated wurtzite ZnO(10-10), with 3.0 terminal OH, 3.0 bridging OH and 3.0 H₂O per nm²"}, {"series": "on hydroxylated wurtzite ZnO(10-10), with 3.0 terminal OH, 3.0 bridging OH and 3.0 H₂O per nm²: SiH₂L₂ binds at O–H and loses L as HL", "what_changes": "the ligand L", "here": "NEt₂"}], "method": {"slab": "The slab was cut from the bulk crystal, with 4 bilayers, of which the lowest 2 are held. Water was partly split on it, at places that were sought with the learned potential PET-MAD and ranked in r²SCAN+rVV10. Its back has the same ending, which is held too. The cell has r²SCAN+rVV10's own lattice constants. For this record DFT relaxed all but the 88 held atoms of the slab's 176 (Zn₆₄H₃₂O₈₀), in a periodic cell of 12.90 by 10.39 Å at 90° (1.34 nm²) that is 32.5 Å high.", "dft": "Plane-wave PAW DFT in our DFT code, with a cutoff of 540 eV (around which the plane waves fade out), the Γ point alone, Gaussian smearing of 0.01 eV and a dipole correction. Each gas is one molecule in a box, at the same cutoff. Structures were converged on r²SCAN+rVV10's own forces, to 0.03 eV/Å unless a doubt says otherwise, by our optimiser, in which a learned potential only chooses the next point. Each energy is then a single point with a search for lower electronic states, magnetic ones included. The values in HSE06-D3(BJ), rev-vdW-DF2 and RPBE are such single points on r²SCAN+rVV10's structures, and not those methods' own minima or saddles. RPBE has no dispersion term, so can put a state that dispersion binds, as it does a large adsorbed molecule, far too high.", "search": "Paths were searched with the potential PET-MAD (PET-MAD-S 1.6, learned from r²SCAN without spin), with D3(BJ) added. From 20 choices of reacting atoms it relaxed 224 poses with the bonds half made, tried to climb from 32 of them to saddles, and drove the bonds from 20 other starts, and found 22 paths, repeats included. The choices were of these sorts: at an OH bonded to one Zn, with that group's own hydrogen; at an OH₂ bonded to one Zn, with that group's own hydrogen; at an OH bonded to three Zn, with that group's own hydrogen; at an OH₂ bonded to one Zn, with the proton of a neighbour, an OH bonded to one Zn; at an OH bonded to three Zn, with the proton of a neighbour, an OH bonded to one Zn; at an OH bonded to one Zn, with the proton of a neighbour, an OH bonded to three Zn; at an OH bonded to one Zn, with the proton of a neighbour, an OH₂ bonded to one Zn. A second learned potential made 192 further searches for saddles and relaxed 200 poses of the adsorbed gas. 4 of the lowest paths were then tried in DFT. Each saddle has a negative curvature in DFT, and was followed down on both sides. A lower path, or another reaction altogether, may exist. Any barrier between the gas and the path's start wasn't searched for in DFT.", "zero_point_terms": "They are harmonic, from the vibrations of 18 atoms at and around the reacting bonds, with all the others held. Each is for r²SCAN+rVV10's own states, and needn't suit a method whose value is between others. None is given for a value whose free molecule isn't wholly among those atoms.", "warnings": "The optimiser's points go through the program's interface for dynamics, which can warn of a trajectory's energy whenever the search jumps to an unrelated structure. A real change of electronic state at a given structure shows against its single point, and is then listed as a doubt."}, "known_errors": ["This sort of step missed our check against measurements. Against 4 measured apparent activation energies, of silanes with silica's OH and of water with Al–CH₃, with zero-point terms added, r²SCAN+rVV10 was off by 0.27 eV on average (31% of their mean size), and too low in 2. On the same structures the error was 0.26 eV (30%) in HSE06-D3(BJ), 0.28 eV (33%) in rev-vdW-DF2, 0.48 eV (56%) in RPBE. Of 5 differences over 0.3 eV between those cases, r²SCAN+rVV10 had the right sign in 3, and was off by 0.45 eV (55%) on average. One reference was measured in supercritical CO₂, and one is our slope through two measured rates. No barrier of a metal precursor, or on a nitride, was checked. As a rough test of energies, one molecule's ligand exchanges in r²SCAN+rVV10 released this share of a whole cycle's measured heat, which includes the film's condensation: 72% for Al₂O₃.", "In 97 random steps of this kind, searched with one potential, a second search with twice the tries found a path more than 0.1 eV lower, or one with no barrier, in 16, where barriers averaged 0.9 eV. Three slower ones hadn't ended, and neither search can find a mechanism that wasn't among its routes.", "On our structures, mostly of non-metals, VASP's single points repeated 133 of r²SCAN+rVV10's barriers to 0.008 eV on average (1% of their mean size), and 159 reaction energies to 0.012 eV (1%). A finer k-mesh moved such values by under 0.01 eV on average (under 1%), and by 0.17 eV at most.", "Energies are electronic ones, extrapolated to no smearing, with no zero-point, thermal or entropy terms and no spin–orbit coupling. They hold for this slab and coverage, and the slab's size wasn't varied for this case."], "doubts": ["Some of these results are doubtful; see the notes after them."], "reacting_bonds": {"site_and_mechanism": "at an OH bonded to one Zn, with the proton of a neighbour, an OH₂ bonded to one Zn", "bonds_to_form": ["H169–N182", "Si177–O164"], "bonds_to_break": ["O162–H169"], "bonds_free_to_break_or_stay": ["Si177–N182"]}, "outcome": "Two saddles were found on the path. The path's largest rise is from the adsorbed complex to the products apart.", "values": [{"quantity": "barrier", "definition": "The energy of saddle 1 less that of the adsorbed complex. It's the path's largest rise from a minimum to a later saddle. The path itself starts 0.25 eV above the latter, and no barrier between those two was calculated. In rev-vdW-DF2 and RPBE, another of the path's saddles or minima gives a larger value, which is the one given.", "eV": {"r²SCAN+rVV10": 0.3, "HSE06-D3(BJ)": 0.32, "rev-vdW-DF2": 0.33, "RPBE": 0.55}, "agreement": "The slab's 3 methods with dispersion span 0.03 eV, or 10% of r²SCAN+rVV10's value.", "zero_point_term_to_add_eV": {"r²SCAN+rVV10": -0.02}}, {"quantity": "saddle's energy from the gas", "definition": "The energy of saddle 1 less that of the reactants apart. It's negative where the saddle lies below the gas's level. In rev-vdW-DF2 and RPBE, another of the path's saddles or minima gives a larger value, which is the one given.", "eV": {"r²SCAN+rVV10": -0.59, "HSE06-D3(BJ)": -0.53, "rev-vdW-DF2": -0.37, "RPBE": 1.18}, "agreement": "The slab's 3 methods with dispersion agree on the sign, and span 0.22 eV, or 37% of r²SCAN+rVV10's value. RPBE, without dispersion, has the opposite sign to r²SCAN+rVV10."}, {"quantity": "reverse barrier", "definition": "The energy of saddle 1 less that of the path's end. It's the largest such rise on the way back from the path's end. In rev-vdW-DF2 and RPBE, another of the path's saddles or minima gives a larger value, which is the one given.", "eV": {"r²SCAN+rVV10": 0.15, "HSE06-D3(BJ)": 0.13, "rev-vdW-DF2": 0.12, "RPBE": 0.22}, "agreement": "The slab's 3 methods with dispersion span 0.03 eV, or 20% of r²SCAN+rVV10's value.", "zero_point_term_to_add_eV": {"r²SCAN+rVV10": -0.07}}, {"quantity": "largest rise", "definition": "Each method's own largest rise from one state to a later one, between the reactants and the products, among the states that it calculated. In r²SCAN+rVV10 it's from the adsorbed complex to the products apart.", "eV": {"r²SCAN+rVV10": 1.04, "HSE06-D3(BJ)": 1.03, "rev-vdW-DF2": 0.93, "RPBE": 1.18}, "agreement": "The slab's 3 methods with dispersion span 0.11 eV, or 11% of r²SCAN+rVV10's value."}, {"quantity": "adsorption energy", "definition": "The energy of the adsorbed complex less that of the reactants apart. It's negative where the gas binds, before it reacts. Only places near the reacting sites were searched.", "eV": {"r²SCAN+rVV10": -0.89, "HSE06-D3(BJ)": -0.85, "rev-vdW-DF2": -0.69, "RPBE": 0.63}, "agreement": "The slab's 3 methods with dispersion agree on the sign, and span 0.20 eV, or 22% of r²SCAN+rVV10's value. RPBE, without dispersion, has the opposite sign to r²SCAN+rVV10."}, {"quantity": "reaction energy", "definition": "The energy of the products apart less that of the reactants apart. It's negative where the step releases energy. The surface after was relaxed from this path's end, and may not be in its lowest form.", "eV": {"r²SCAN+rVV10": 0.15, "HSE06-D3(BJ)": 0.18, "rev-vdW-DF2": 0.23, "RPBE": 0.56}, "agreement": "The slab's 3 methods with dispersion agree on the sign, and span 0.08 eV, or 53% of r²SCAN+rVV10's value. RPBE, without dispersion, has the same sign as r²SCAN+rVV10."}, {"quantity": "reaction energy to the lowest product found", "definition": "The same equation's energy, to the lowest product of a separate search over sites and conformers, which a learned potential proposed and DFT relaxed. No path to that product was calculated. This case's series take this value. Its route or site, before it relaxed: at an OH bonded to one Zn, with that group's own hydrogen. In it O164 is bonded to Si177 and Zn149; Si177 is bonded to H179, H178, O164 and N182.", "eV": {"r²SCAN+rVV10": -1.02, "HSE06-D3(BJ)": -1.01, "rev-vdW-DF2": -0.83, "RPBE": -0.22}, "agreement": "The slab's 3 methods with dispersion agree on the sign, and span 0.19 eV, or 19% of r²SCAN+rVV10's value. RPBE, without dispersion, has the same sign as r²SCAN+rVV10."}, {"quantity": "reaction energy before anything leaves", "definition": "The energy of the path's end less that of the reactants apart.", "eV": {"r²SCAN+rVV10": -0.73, "HSE06-D3(BJ)": -0.65, "rev-vdW-DF2": -0.48, "RPBE": 0.96}, "agreement": "The slab's 3 methods with dispersion agree on the sign, and span 0.25 eV, or 34% of r²SCAN+rVV10's value. RPBE, without dispersion, has the opposite sign to r²SCAN+rVV10."}, {"quantity": "desorption energy of what leaves", "definition": "The energy of the products apart less that of the path's end. It includes the surface's relaxation afterwards, and no barrier to it was searched for.", "eV": {"r²SCAN+rVV10": 0.89, "HSE06-D3(BJ)": 0.83, "rev-vdW-DF2": 0.71, "RPBE": -0.4}, "agreement": "The slab's 3 methods with dispersion agree on the sign, and span 0.18 eV, or 20% of r²SCAN+rVV10's value. RPBE, without dispersion, has the opposite sign to r²SCAN+rVV10."}], "notes": ["No rate is given, since the barrier or the vibrations that were calculated don't support one."], "states": {"about": "All of these are r²SCAN+rVV10's, unless a key names another method. An atom's number is its place in the cell, and a bonded neighbour is any atom within about 1.3 times the sum of the covalent radii, which at a saddle can be a mere contact. Energies count from the surface before the step, with any arriving gas far away. An imaginary wavenumber is from DFT's curvature along a direction that the optimiser's model gave, so its size is a lower limit. Stiff vibrations are the harmonic ones above 1300 cm⁻¹, of the atoms around the reacting bonds alone. A slab's gap and edges are those of the whole thin slab at its k-points, surface states and underside included, so they aren't the material's own. Where a molecule has no bound empty level, its LUMO is a state of its box. The dipole is the whole cell's, and is positive where its positive end is on top.", "in_order": [{"state": "the surface before the step", "is": "a minimum", "lengths_Å": {"O162–H169": 1.0}, "stiff_vibrations_per_cm": [1700, 3004, 3072, 3839], "bonded_neighbours_Å": {"O162": "H169 1.00, H159 1.00, Zn141 2.02", "O164": "H173 0.96, Zn149 1.93", "H169": "O162 1.00"}, "bader_charges_e": {"O162": -1.26, "O164": -1.25, "H169": 0.64}, "gap_eV": {"r²SCAN+rVV10": 1.8, "HSE06-D3(BJ)": 3.14}, "band_edges_from_the_vacuum_eV": {"r²SCAN+rVV10": {"highest_filled": -5.87, "lowest_empty": -4.07}, "HSE06-D3(BJ)": {"highest_filled": -6.81, "lowest_empty": -3.67}}, "dipole_e_Å": -0.04}, {"state": "the arriving gas", "is": "a molecule of SiC₈H₂₂N₂", "lengths_Å": {"Si177–N182": 1.71}, "bonded_neighbours_Å": {"Si177": "H178 1.49, H179 1.49, N182 1.71, N197 1.71", "N182": "C183 1.45, C181 1.46, Si177 1.71"}, "bader_charges_e": {"Si177": 3.02, "N182": -1.55}, "homo_lumo_gap_eV": {"r²SCAN+rVV10": 4.79, "HSE06-D3(BJ)": 5.15}}, {"state": "the adsorbed complex", "is": "a minimum off the path, the lowest that was found with the gas whole, which may lie at another site", "energy_eV": -0.89, "lengths_Å": {"Si177–N182": 1.71, "N197–H173": 1.98, "Si177–H173": 2.7}, "bonded_neighbours_Å": {"H173": "O164 0.97", "Si177": "H179 1.49, H178 1.50, N182 1.71, N197 1.73", "N182": "C181 1.46, C183 1.46, Si177 1.71", "N197": "C198 1.47, C196 1.47, Si177 1.73"}, "bader_charges_e": {"H173": 0.59, "Si177": 3.01, "N182": -1.55, "N197": -1.53, "sum over the atoms from the gas": 0.04}, "gap_eV": {"r²SCAN+rVV10": 1.32, "HSE06-D3(BJ)": 2.35}, "dipole_e_Å": 0.19}, {"state": "the path's start", "is": "a minimum", "energy_eV": -0.64, "lengths_Å": {"H169–N182": 1.76, "Si177–O164": 2.88, "O162–H169": 1.0, "Si177–N182": 1.77}}, {"state": "saddle 1", "is": "a saddle", "energy_eV": -0.59, "lengths_Å": {"H169–N182": 1.64, "Si177–O164": 2.21, "O162–H169": 1.03, "Si177–N182": 1.8}, "angles_deg": {"O162–H169–N182": 171, "Si177–N182–H169": 100, "N182–Si177–O164": 88}, "imaginary_wavenumber_per_cm": 76, "bonded_neighbours_Å": {"O162": "H159 1.01, H169 1.03, Zn141 1.99", "O164": "H173 0.97, Zn149 1.95, Si177 2.21", "H169": "O162 1.03", "Si177": "H179 1.49, H178 1.50, N197 1.75, N182 1.80, O164 2.21", "N182": "C181 1.48, C183 1.48, Si177 1.80"}, "bader_charges_e": {"O162": -1.28, "O164": -1.27, "H169": 0.61, "Si177": 3.0, "N182": -1.45}, "gap_eV": {"r²SCAN+rVV10": 0.89, "HSE06-D3(BJ)": 1.86}, "dipole_e_Å": 0.1}, {"state": "intermediate 1", "is": "a minimum", "energy_eV": -0.64, "lengths_Å": {"H169–N182": 1.54, "Si177–O164": 1.85, "O162–H169": 1.06, "Si177–N182": 1.83}}, {"state": "saddle 2", "is": "a saddle", "energy_eV": -0.63, "lengths_Å": {"H169–N182": 1.38, "Si177–O164": 1.83, "O162–H169": 1.15, "Si177–N182": 1.85}, "angles_deg": {"O162–H169–N182": 173, "Si177–N182–H169": 103, "N182–Si177–O164": 103}, "imaginary_wavenumber_per_cm": 287, "bonded_neighbours_Å": {"O162": "H159 0.99, H169 1.15, Zn141 1.95", "O164": "H173 0.97, Si177 1.83, Zn149 1.97", "H169": "O162 1.15", "Si177": "H179 1.52, H178 1.54, N197 1.75, N182 1.85, O164 1.83", "N182": "C183 1.48, C181 1.48, Si177 1.85"}, "bader_charges_e": {"O162": -1.27, "O164": -1.39, "H169": 0.58, "Si177": 3.06, "N182": -1.39}, "gap_eV": {"r²SCAN+rVV10": 0.89, "HSE06-D3(BJ)": 1.85}, "dipole_e_Å": -0.01}, {"state": "the path's end", "is": "a minimum", "energy_eV": -0.73, "lengths_Å": {"H169–N182": 1.08, "Si177–O164": 1.79, "O162–H169": 1.57, "Si177–N182": 1.93}, "bonded_neighbours_Å": {"O162": "H159 0.98, Zn141 1.90", "O164": "H173 0.97, Si177 1.79, Zn149 1.99", "H169": "N182 1.08", "Si177": "H179 1.52, H178 1.53, N197 1.74, N182 1.93, O164 1.79", "N182": "H169 1.08, C183 1.49, C181 1.49, Si177 1.93"}, "bader_charges_e": {"O162": -1.26, "O164": -1.41, "H169": 0.52, "Si177": 3.06, "N182": -1.33}, "gap_eV": {"r²SCAN+rVV10": 1.32, "HSE06-D3(BJ)": 2.32}, "dipole_e_Å": 0.24}, {"state": "the surface after the step", "is": "a minimum", "lengths_Å": {"Si177–O164": 1.71}, "stiff_vibrations_per_cm": [2236, 2271, 3352, 3725], "bonded_neighbours_Å": {"O162": "H159 0.97, Zn141 1.87", "O164": "H173 0.99, Si177 1.71, Zn149 2.08", "Si177": "H178 1.47, H179 1.48, N197 1.68, O164 1.71"}, "bader_charges_e": {"O162": -1.24, "O164": -1.47, "Si177": 3.03}, "gap_eV": {"r²SCAN+rVV10": 1.55, "HSE06-D3(BJ)": 2.73}, "band_edges_from_the_vacuum_eV": {"r²SCAN+rVV10": {"highest_filled": -5.46, "lowest_empty": -3.9}, "HSE06-D3(BJ)": {"highest_filled": -6.26, "lowest_empty": -3.53}}, "dipole_e_Å": 0.08}, {"state": "the leaving gas", "is": "a molecule of C₄H₁₁N", "lengths_Å": {"H169–N182": 1.02}, "bonded_neighbours_Å": {"H169": "N182 1.02", "N182": "H169 1.02, C183 1.45, C181 1.45"}, "bader_charges_e": {"H169": 0.33, "N182": -1.04}, "homo_lumo_gap_eV": {"r²SCAN+rVV10": 5.15, "HSE06-D3(BJ)": 5.58}}]}, "structures": {"about": "Positions in Å of the reacting groups and the atoms that hold them, with the vacuum along +z. The slab is periodic in its plane, so two bonded atoms may be printed a cell apart. The minima and saddles are r²SCAN+rVV10's.", "the path's start": "Zn141 4.83 7.84 17.72; Zn149 1.60 7.68 17.78; H159 4.89 5.70 18.87; O162 4.98 6.61 19.30; O164 1.52 6.49 19.29; H169 4.35 6.66 20.08; H173 0.65 6.55 19.71; Si177 2.58 8.26 21.31; H178 3.04 8.79 20.00; H179 1.15 7.88 21.43; C180 5.86 6.10 22.44; C181 4.79 7.17 22.44; N182 3.59 6.85 21.65; C183 2.92 5.59 22.05; C184 3.32 4.39 21.20; H185 5.53 5.19 22.95; H186 6.16 5.83 21.43; H187 6.74 6.46 22.98; H188 4.51 7.40 23.48; H189 5.21 8.09 22.03; H190 3.13 5.40 23.11; H191 1.84 5.73 21.96; H192 2.77 3.50 21.54; H193 4.38 4.17 21.25; H194 3.05 4.56 20.16; C195 0.88 11.03 23.15; C196 1.78 9.83 23.45; N197 2.77 9.57 22.40; C198 3.78 10.60 22.21; C199 4.65 10.88 23.43; H200 0.34 10.88 22.21; H201 1.46 11.95 23.06; H202 0.15 11.17 23.95; H203 2.28 9.97 24.41; H204 1.16 8.94 23.55; H205 4.41 10.30 21.37; H206 3.31 11.55 21.88; H207 4.07 11.30 24.25; H208 5.12 9.96 23.78; H209 5.43 11.59 23.17", "saddle 1": "Zn141 4.82 7.83 17.78; Zn149 1.61 7.71 17.77; H159 4.91 5.68 18.87; O162 4.96 6.58 19.32; O164 1.47 6.68 19.42; H169 4.28 6.57 20.09; H173 0.54 6.61 19.68; Si177 2.26 7.94 21.05; H178 2.87 8.59 19.84; H179 0.87 7.61 21.49; C180 5.60 6.00 22.53; C181 4.46 7.01 22.40; N182 3.39 6.61 21.47; C183 2.77 5.32 21.82; C184 3.32 4.14 21.03; H185 5.26 5.07 22.98; H186 6.03 5.77 21.55; H187 6.38 6.42 23.17; H188 4.05 7.22 23.39; H189 4.87 7.96 22.03; H190 2.89 5.14 22.89; H191 1.69 5.38 21.64; H192 2.82 3.21 21.33; H193 4.39 4.00 21.16; H194 3.14 4.27 19.96; C195 0.67 10.86 22.91; C196 1.50 9.61 23.18; N197 2.46 9.31 22.13; C198 3.49 10.31 21.93; C199 4.35 10.62 23.15; H200 0.12 10.76 21.97; H201 1.29 11.76 22.85; H202 -0.05 11.02 23.71; H203 2.01 9.71 24.15; H204 0.83 8.75 23.28; H205 4.13 9.98 21.11; H206 3.05 11.26 21.58; H207 3.77 11.09 23.94; H208 4.80 9.71 23.56; H209 5.15 11.31 22.87", "saddle 2": "Zn141 4.82 7.81 17.87; Zn149 1.61 7.77 17.75; H159 4.98 5.67 18.92; O162 4.98 6.56 19.36; O164 1.25 7.03 19.54; H169 4.22 6.49 20.22; H173 0.33 6.82 19.77; Si177 2.14 7.75 20.97; H178 3.02 8.41 19.89; H179 1.02 7.14 21.80; C180 5.60 6.09 22.58; C181 4.40 6.99 22.34; N182 3.43 6.48 21.35; C183 2.91 5.14 21.70; C184 3.59 4.00 20.96; H185 5.32 5.15 23.05; H186 6.12 5.87 21.65; H187 6.30 6.59 23.26; H188 3.88 7.19 23.29; H189 4.75 7.96 21.96; H190 2.98 4.99 22.78; H191 1.84 5.12 21.47; H192 3.17 3.04 21.28; H193 4.67 3.97 21.15; H194 3.45 4.09 19.88; C195 0.28 10.72 22.62; C196 1.13 9.49 22.95; N197 2.14 9.21 21.94; C198 3.15 10.25 21.80; C199 3.93 10.56 23.07; H200 -0.21 10.60 21.65; H201 0.87 11.64 22.60; H202 -0.50 10.86 23.37; H203 1.59 9.63 23.94; H204 0.48 8.62 23.02; H205 3.84 9.94 21.01; H206 2.70 11.18 21.44; H207 3.31 11.04 23.83; H208 4.36 9.66 23.52; H209 4.75 11.25 22.83", "the path's end": "Zn141 4.86 7.81 17.93; Zn149 1.60 7.78 17.73; H159 5.10 5.78 19.04; O162 5.08 6.67 19.44; O164 1.14 7.21 19.57; H169 3.97 6.50 20.53; H173 0.22 6.94 19.75; Si177 2.00 7.84 21.00; H178 2.98 8.45 20.01; H179 0.95 7.14 21.85; C180 5.37 6.08 22.81; C181 4.19 6.98 22.50; N182 3.32 6.49 21.40; C183 2.76 5.13 21.63; C184 3.55 4.03 20.95; H185 5.06 5.12 23.22; H186 5.97 5.91 21.92; H187 6.00 6.56 23.56; H188 3.56 7.14 23.38; H189 4.55 7.96 22.18; H190 2.69 4.97 22.71; H191 1.73 5.13 21.26; H192 3.06 3.07 21.12; H193 4.58 3.96 21.31; H194 3.60 4.19 19.87; C195 0.04 10.73 22.64; C196 0.91 9.52 22.98; N197 1.96 9.27 22.00; C198 2.95 10.33 21.90; C199 3.70 10.62 23.20; H200 -0.41 10.62 21.65; H201 0.62 11.66 22.65; H202 -0.76 10.84 23.37; H203 1.34 9.65 23.98; H204 0.28 8.63 23.03; H205 3.66 10.04 21.12; H206 2.50 11.26 21.55; H207 3.05 11.06 23.95; H208 4.14 9.72 23.62; H209 4.50 11.33 23.00"}, "notes_on_the_results": {"doubts": ["Another proposed path, which might be lower, came to nothing in DFT. The path has a hump, at which no saddle was found.", "In saddle 1 the molecule comes within 2.4 Å of its periodic image, so the values are those of a crowded layer.", "At the path's end what is to leave is still bonded to an overfull atom (Si177–N182). No sound way on from there was found, so a higher saddle may follow.", "This path's product lies 1.2 eV above the lowest that was found in r²SCAN+rVV10, so the rise to it is this path's alone, and the step's may be far lower."]}, "run_times": ["search for the step's paths with the learned potential PET-MAD and D3(BJ) (209 atoms): 10,584 s on 16 vCPUs (AMD EPYC).", "first guesses at the step's saddles with the learned potential PET-MAD and D3(BJ) (209 atoms): 1,073 s on 16 vCPUs (AMD EPYC).", "searches for saddles and their ends with a learned potential, and not DFT, 3 runs (209 atoms): 37 to 288 s each on one shared H100.", "turning groups about their bonds, with no energies: 4 s on 4 vCPUs (AMD EPYC).", "relaxations with a learned potential, and not DFT, 2 runs (193 to 209 atoms): 45 to 81 s each on one shared H100.", "checks of the proposed structures with the learned potential PET-MAD and D3(BJ), 2 runs (209 atoms): 78 to 959 s each on 8 vCPUs (AMD EPYC).", "r²SCAN+rVV10 relaxation in our DFT code, with the learned potential PET-MAD choosing the steps, 10 runs (176 to 209 atoms): 90 to 348 s each on 16 vCPUs (AMD EPYC, Intel Xeon).", "r²SCAN+rVV10 single point in our DFT code, with a search for lower electronic states, 15 runs (176 to 209 atoms): 83 to 297 s each on 16 vCPUs (AMD EPYC, AMD EPYC 9755, AMD EPYC 9R45, Intel Xeon, Intel Xeon 6975P-C, Intel Xeon Platinum 8488C).", "r²SCAN+rVV10 relaxation of a molecule in our DFT code, with the learned potential PET-MAD choosing the steps (33 atoms): 34 s on 16 vCPUs (AMD EPYC).", "r²SCAN+rVV10 single point of a molecule in our DFT code, with a search for lower electronic states (33 atoms): 33 s on 16 vCPUs (AMD EPYC).", "r²SCAN+rVV10 search for saddles and their ends in our DFT code, with the learned potential PET-MAD choosing the steps, 3 runs (209 atoms): 655 to 8,491 s each on 16 vCPUs (AMD EPYC, Intel Xeon).", "search for the lowest product with the learned potential PET-MAD and D3(BJ) (209 atoms): 782 s on 16 vCPUs (Intel Xeon).", "r²SCAN+rVV10 relaxation of a molecule in our DFT code, with the learned potential PET-MAD choosing the steps, 2 runs (16 atoms): 29 to 45 s each on 8 vCPUs (AMD EPYC).", "r²SCAN+rVV10 single point of a molecule in our DFT code, with a search for lower electronic states, 2 runs (16 atoms): 38 to 56 s each on 8 vCPUs (AMD EPYC).", "rev-vdW-DF2 single point in our DFT code, with a search for lower electronic states, 2 runs (176 to 193 atoms): 49 to 114 s each on 16 vCPUs (AMD EPYC).", "RPBE single point in our DFT code, with a search for lower electronic states, 2 runs (176 to 193 atoms): 50 to 80 s each on 16 vCPUs (AMD EPYC).", "HSE06-D3(BJ) single point in our DFT code, with a search for lower electronic states, 2 runs (176 to 193 atoms): 21 to 22 s each on one H100.", "rev-vdW-DF2 single point of a molecule in our DFT code, with a search for lower electronic states (33 atoms): 24 s on 16 vCPUs (AMD EPYC).", "RPBE single point of a molecule in our DFT code, with a search for lower electronic states (33 atoms): 16 s on 16 vCPUs (AMD EPYC).", "HSE06-D3(BJ) single point of a molecule in our DFT code, with a search for lower electronic states (33 atoms): 10 s on one H200.", "rev-vdW-DF2 single point of a molecule in our DFT code, with a search for lower electronic states (16 atoms): 130 s on 8 vCPUs (Intel Xeon).", "RPBE single point of a molecule in our DFT code, with a search for lower electronic states (16 atoms): 25 s on 8 vCPUs (Intel Xeon).", "HSE06-D3(BJ) single point of a molecule in our DFT code, with a search for lower electronic states (16 atoms): 72 s on 8 vCPUs (Intel Xeon).", "rev-vdW-DF2 single points on 5 structures in our DFT code, with a search for lower electronic states (209 atoms): 420 s on 16 vCPUs (AMD EPYC).", "RPBE single points on 5 structures in our DFT code, with a search for lower electronic states (209 atoms): 554 s on 16 vCPUs (Intel Xeon Platinum 8488C).", "HSE06-D3(BJ) single points on 5 structures in our DFT code, with a search for lower electronic states (209 atoms): 106 s on one H100.", "r²SCAN+rVV10 force constants by finite differences in our DFT code, 7 runs (33 to 209 atoms): 519 to 2,406 s each on 16 vCPUs (AMD EPYC, AMD EPYC 9755, Intel Xeon).", "r²SCAN+rVV10 force constants by finite differences in our DFT code (16 atoms): 663 s on 8 vCPUs (Intel Xeon)."]}